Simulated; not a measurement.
{"formula": "FePt2Zn", "space_group": "Pmmm", "property": "band gap", "method": {"name": "HSE06, without phonons or spin–orbit coupling", "program": "dft", "known_error": "In our tests HSE06 closed several narrow gaps, of up to 0.3 eV, and an optical one of 0.75 eV. A zero can also be false where the real crystal has a lower symmetry."}, "notes": ["The remaining notes are on the crystal's structure and ground state.", "r²SCAN puts the magnetic metals Cr, Fe and Co too low in energy beside many of their compounds, so one that has been made can seem unstable, most of all where that element is among its competing phases.", "r²SCAN can give a metal moments that are too large, or that the real one lacks, and can choose the wrong order."], "caution": "The crystal's structure or ground state is in some doubt; see the notes after the results.", "values": {"band_gap_eV": 0.0}, "structure": {"cell": {"a": 2.786, "b": 3.58, "c": 5.647}, "sites": [["Fe", "1a", 0, 0, 0], ["Pt", "2t", 0.5, 0.5, 0.2483], ["Zn", "1c", 0, 0, 0.5]], "relaxed_in": "r²SCAN", "starting_structure": "a calculated one from the Alexandria database"}, "ground_state": {"method": "r²SCAN", "program": "dft", "energy_above_hull_meV_per_atom": 12, "band_gap_eV": 0.0, "band_gap_with_spin_orbit_eV": 0.0, "magnetic_order": "ferromagnetic"}, "notes_on_the_results": {"notes": ["Neither spin has a gap at the Fermi level in HSE06.", "The remaining notes are on the crystal's structure and ground state.", "Another structure of this formula, one from Alexandria in space group P4/mmm, lies 10 meV per atom below the crystal."]}, "run_times": {"this_property": ["HSE06 single point with band energies (4 atoms, 256 k-points, bands at 10 k-points, spin-polarised): 27 s on 16 vCPUs (AMD EPYC).", "HSE06 single point (4 atoms, 256 k-points, spin-polarised): 17 s on 16 vCPUs (AMD EPYC).", "Together these used 12 vCPU-minutes."]}}